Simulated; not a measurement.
{"material": "amorphous Al₅₉Si₃₃Sr₈ oxide", "family": "silicate glasses and oxynitrides", "design": {"base": "Al", "second": "Si", "second_percent": 33, "third": "Sr", "third_percent": 8, "fourth": null, "fourth_percent": 0, "nitrogen": 0}, "nominal_atomic_percent": {"Al": 22.48, "O": 61.9, "Si": 12.57, "Sr": 3.05}, "method": "One cell of this glass, which learned potentials quenched from the melt and DFT then relaxed. One cell's values scatter about the glass's. Springs kept the hot anions from pairing. So fast a quench leaves more disorder than a real glass has, and the composition may really crystallise or unmix. VASP then calculated the cells in r²SCAN+rVV10 at one k-point, without spin. A cell counts as relaxed if no force is over 0.15 eV/Å. A learned potential proposes how the ions follow a strain or a field, and directions in which it slides are pinned. That can leave one cell's modulus a fifth too high. The moduli are Voigt's averages, an upper bound. Neighbours are counted within 1.32 times the cation's usual distance to its three nearest anions, and their means are over the cations. The mean bond length averages each kind of bond's median. The formation energy is from the elements' crystals and molecules, whose runs had their own cutoff and k-meshes, with no correction. The electrons' responses are plain r²SCAN's. The spectrum is of independent electrons on a finer mesh, with the empty bands raised by HSE06's shift. Tauc's line is fitted where α is 30,000 to 200,000 per cm, and no gap is given where it ends well below the cells' lowest transitions. The index is at 633 nm, from ε∞ in a finite field, with that spectrum's dispersion.", "check_against_measurements": {"summary": "Against measurements on dense films and bulk glasses of oxides and oxynitrides, this method's mean error, and its root-mean-square error in a change, were: density 1% low and 5% (45 cases); Young's modulus 18% low and 21% (29 cases); index 1% high and 3% (34 cases); dielectric constant κ 3% low and 37% (76 cases); Tauc gap 13% low and 23% (31 cases, and 1 with no value). Over amorphous materials of all sorts, they were 1% high and 2% for 50 bond lengths, and 1% high and 13% for 53 coordination numbers. No formation energy or thermal conductivity was compared.", "properties": {"density": {"bar": "met", "least_change_taken_as_resolved": "12%"}, "Young's modulus": {"bar": "missed, with an error in a change of 21% (23% among films), against a bar of 11% and 64% for predicting no change", "least_change_taken_as_resolved": "26%"}, "refractive index": {"bar": "missed, with an error in a change of 4.1% among films, against a bar of 3.5% and 19% for predicting no change", "least_change_taken_as_resolved": "7%"}, "dielectric constant κ": {"bar": "missed, with an error in a change of 37% (45% among films), against a bar of 15% and 90% for predicting no change", "least_change_taken_as_resolved": "45%"}, "Tauc gap": {"bar": "missed, with an error in a change of 23%, against a bar of 9% and 39% for predicting no change", "least_change_taken_as_resolved": "26%"}, "mean bond length": {"bar": "missed, with an error in a change of 2.7% among films, against a bar of 2% and 22% for predicting no change", "least_change_taken_as_resolved": "4%"}, "mean coordination number": {"bar": "missed, with an error in a change of 13% (15% among films), against a bar of 10% and 69% for predicting no change", "least_change_taken_as_resolved": "17%"}}}, "atoms_in_the_cell": {"Al": 22, "O": 60, "Si": 12, "Sr": 3}, "density_g_per_cm3": 3.005, "youngs_modulus_gpa": 116.103, "mean_coordination": 4.568, "mean_bond_length_angstrom": 1.875, "formation_energy_ev_per_atom": -3.144, "static_dielectric_constant": 7.539, "refractive_index": 1.614, "tauc_gap_ev": 6.141, "bulk_modulus_gpa": 87.502, "shear_modulus_gpa": 45.393, "electronic_dielectric_constant": 2.569, "hse06_gap_between_levels_at_gamma_ev": 5.739, "failures": [], "structure_from_the_learned_potential": {"cubic_cell_side_angstrom": 10.613, "positions_angstrom": {"Al": [[7.31, 1.476, 1.433], [1.909, 8.77, 5.08], [6.48, 4.264, 0.521], [3.413, 6.36, 1.609], [6.865, 3.259, 3.648], [8.667, 6.572, 2.331], [6.082, 7.575, 6.799], [6.791, 7.765, 3.901], [3.154, 4.502, 7.037], [7.809, 0.141, 4.221], [10.372, 8.693, 0.152], [4.301, 3.822, 3.151], [5.948, 7.511, 0.904], [5.191, 2.407, 6.039], [0.284, 5.719, 1.178], [5.989, 3.936, 8.488], [4.482, 6.291, 9.363], [8.998, 4.022, 10.455], [1.331, 7.472, 9.042], [1.002, 6.63, 3.661], [1.38, 0.646, 1.164], [0.575, 10.14, 7.829]], "O": [[7.455, 1.639, 3.234], [8.193, 6.688, 4.344], [5.622, 1.097, 1.168], [0.897, 9.206, 9.339], [7.684, 8.483, 6.87], [6.923, 7.058, 2.28], [4.411, 4.832, 8.284], [6.819, 9.431, 3.837], [5.953, 3.912, 2.235], [1.424, 4.563, 7.122], [8.882, 5.638, 0.707], [5.427, 7.231, 4.898], [0.643, 6.363, 5.327], [3.502, 2.749, 6.791], [4.234, 7.751, 1.049], [2.348, 3.232, 9.589], [7.876, 3.069, 0.847], [1.106, 1.288, 7.669], [6.391, 8.956, 0.05], [7.868, 0.456, 5.968], [0.321, 4.061, 0.562], [1.249, 1.44, 2.687], [4.216, 5.657, 3.099], [10.192, 5.856, 2.837], [0.689, 8.502, 3.728], [3.029, 7.243, 8.99], [3.478, 5.258, 0.189], [0.484, 7.06, 10.598], [0.426, 9.801, 1.425], [5.904, 5.928, 0.083], [3.623, 2.91, 1.332], [0.178, 6.699, 7.967], [5.022, 9.005, 6.797], [0.616, 1.481, 10.499], [7.13, 10.383, 8.623], [5.201, 3.348, 10.072], [3.833, 5.399, 5.758], [7.002, 5.942, 6.564], [5.261, 0.779, 5.542], [7.978, 4.094, 4.668], [1.92, 1.438, 5.214], [9.401, 5.073, 6.513], [10.029, 3.342, 9.099], [2.712, 7.289, 4.339], [9.432, 10.384, 3.63], [8.16, 0.305, 0.51], [6.371, 2.885, 7.208], [1.225, 9.126, 6.598], [3.403, 0.252, 7.22], [1.783, 6.206, 2.096], [3.092, 0.37, 0.73], [5.705, 7.227, 8.492], [2.675, 3.514, 3.766], [9.493, 10.446, 7.714], [9.376, 8.197, 1.927], [7.473, 4.361, 9.377], [3.325, 9.721, 4.825], [3.811, 1.309, 3.182], [8.859, 8.743, 9.887], [5.344, 3.312, 4.543]], "Si": [[3.627, 3.678, 10.492], [0.335, 5.689, 6.713], [0.748, 2.974, 9.998], [8.009, 10.029, 7.229], [10.212, 9.302, 2.805], [4.327, 10.175, 5.969], [8.127, 5.484, 5.49], [7.647, 9.804, 10.099], [4.114, 1.272, 1.59], [4.041, 6.416, 4.581], [2.412, 1.466, 6.756], [2.344, 1.941, 3.725]], "Sr": [[9.117, 2.419, 7.011], [4.309, 9.437, 9.256], [8.274, 6.672, 8.716]]}}, "structure_relaxed_by_dft": {"cubic_cell_side_angstrom": 10.597, "positions_angstrom": {"Al": [[7.316, 1.472, 1.426], [1.898, 8.752, 5.073], [6.482, 4.262, 0.516], [3.397, 6.36, 1.607], [6.857, 3.262, 3.633], [8.645, 6.558, 2.332], [6.066, 7.559, 6.79], [6.778, 7.763, 3.896], [3.151, 4.492, 7.038], [7.781, 0.151, 4.207], [10.352, 8.674, 0.156], [4.296, 3.82, 3.132], [5.936, 7.502, 0.902], [5.189, 2.407, 6.021], [0.273, 5.709, 1.182], [5.988, 3.921, 8.474], [4.477, 6.279, 9.348], [8.993, 4.015, 10.436], [1.329, 7.463, 9.034], [0.994, 6.615, 3.661], [1.377, 0.638, 1.155], [0.573, 10.131, 7.826]], "O": [[7.441, 1.641, 3.223], [8.178, 6.688, 4.347], [5.627, 1.089, 1.166], [0.895, 9.195, 9.333], [7.668, 8.469, 6.841], [6.91, 7.051, 2.278], [4.411, 4.817, 8.278], [6.788, 9.43, 3.816], [5.954, 3.921, 2.224], [1.42, 4.549, 7.128], [8.873, 5.63, 0.705], [5.421, 7.218, 4.89], [0.645, 6.352, 5.328], [3.506, 2.746, 6.781], [4.224, 7.748, 1.048], [2.358, 3.217, 9.577], [7.875, 3.059, 0.843], [1.106, 1.292, 7.67], [6.383, 8.948, 0.059], [7.849, 0.463, 5.95], [0.326, 4.053, 0.561], [1.243, 1.43, 2.68], [4.207, 5.652, 3.09], [10.167, 5.843, 2.844], [0.678, 8.481, 3.73], [3.025, 7.227, 8.971], [3.475, 5.251, 0.197], [0.489, 7.047, 10.586], [0.43, 9.776, 1.424], [5.893, 5.922, 0.077], [3.638, 2.908, 1.345], [0.173, 6.688, 7.968], [5.005, 8.98, 6.777], [0.607, 1.472, 10.477], [7.114, 10.362, 8.604], [5.204, 3.336, 10.055], [3.826, 5.391, 5.758], [6.977, 5.926, 6.563], [5.249, 0.78, 5.528], [7.963, 4.088, 4.666], [1.912, 1.444, 5.211], [9.38, 5.073, 6.51], [10.019, 3.347, 9.075], [2.704, 7.279, 4.339], [9.402, 10.364, 3.619], [8.171, 0.307, 0.499], [6.376, 2.88, 7.186], [1.227, 9.11, 6.599], [3.401, 0.249, 7.21], [1.772, 6.2, 2.095], [3.088, 0.372, 0.728], [5.695, 7.221, 8.484], [2.671, 3.514, 3.755], [9.478, 10.438, 7.696], [9.357, 8.178, 1.916], [7.467, 4.352, 9.366], [3.308, 9.708, 4.805], [3.801, 1.297, 3.185], [8.848, 8.72, 9.861], [5.333, 3.306, 4.523]], "Si": [[3.634, 3.671, 10.48], [0.332, 5.678, 6.714], [0.754, 2.966, 9.976], [7.996, 10.015, 7.207], [10.193, 9.284, 2.799], [4.316, 10.155, 5.949], [8.105, 5.479, 5.487], [7.64, 9.786, 10.08], [4.119, 1.261, 1.597], [4.034, 6.404, 4.576], [2.411, 1.467, 6.751], [2.336, 1.94, 3.719]], "Sr": [[9.087, 2.427, 6.997], [4.306, 9.425, 9.233], [8.258, 6.655, 8.701]]}}, "run_times": ["melt and quench on the learned potential PET-MAD-S 1.6 (with VASP's single points, to correct its pressure), 6 runs (97 to 100 atoms): 2,839 to 3,042 s each on 4 vCPUs (Intel Xeon).", "r²SCAN+rVV10 relaxation in VASP, 6 runs (97 to 100 atoms): 169 to 435 s each on 16 vCPUs (AMD EPYC, Intel Xeon).", "r²SCAN response to a field in VASP, 4 runs (97 to 100 atoms): 536 to 1,272 s each on 16 vCPUs (AMD EPYC, Intel Xeon).", "r²SCAN+rVV10 force constants in VASP, 4 runs (97 to 100 atoms): 518 to 617 s each on 16 vCPUs (AMD EPYC, Intel Xeon).", "r²SCAN+rVV10 elastic constants in VASP, 6 runs (97 to 100 atoms): 568 to 1,647 s each on 16 vCPUs (AMD EPYC, Intel Xeon).", "HSE06 levels in VASP, 4 runs (97 to 100 atoms): 119 to 171 s each on 16 vCPUs (AMD EPYC, Intel Xeon).", "r²SCAN optical spectrum in VASP, 4 runs (97 to 100 atoms): 369 to 944 s each on 16 vCPUs (AMD EPYC, Intel Xeon)."]}